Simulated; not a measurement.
{"material": "amorphous Si₆₂Ca₂₃B₁₅ oxide", "family": "silicate glasses and oxynitrides", "design": {"base": "Si", "second": "Ca", "second_percent": 23, "third": "B", "third_percent": 15, "fourth": null, "fourth_percent": 0, "nitrogen": 0}, "nominal_atomic_percent": {"B": 5.57, "Ca": 8.53, "O": 62.89, "Si": 23.01}, "method": "One cell of this glass, which learned potentials quenched from the melt and DFT then relaxed. One cell's values scatter about the glass's. Springs kept the hot anions from pairing. So fast a quench leaves more disorder than a real glass has, and the composition may really crystallise or unmix. VASP then calculated the cells in r²SCAN+rVV10 at one k-point, without spin. A cell counts as relaxed if no force is over 0.15 eV/Å. A learned potential proposes how the ions follow a strain or a field, and directions in which it slides are pinned. That can leave one cell's modulus a fifth too high. The moduli are Voigt's averages, an upper bound. Neighbours are counted within 1.32 times the cation's usual distance to its three nearest anions, and their means are over the cations. The mean bond length averages each kind of bond's median. The formation energy is from the elements' crystals and molecules, whose runs had their own cutoff and k-meshes, with no correction. The electrons' responses are plain r²SCAN's. The spectrum is of independent electrons on a finer mesh, with the empty bands raised by HSE06's shift. Tauc's line is fitted where α is 30,000 to 200,000 per cm, and no gap is given where it ends well below the cells' lowest transitions. The index is at 633 nm, from ε∞ in a finite field, with that spectrum's dispersion.", "check_against_measurements": {"summary": "Against measurements on dense films and bulk glasses of oxides and oxynitrides, this method's mean error, and its root-mean-square error in a change, were: density 1% low and 5% (45 cases); Young's modulus 18% low and 21% (29 cases); index 1% high and 3% (34 cases); dielectric constant κ 3% low and 37% (76 cases); Tauc gap 13% low and 23% (31 cases, and 1 with no value). Over amorphous materials of all sorts, they were 1% high and 2% for 50 bond lengths, and 1% high and 13% for 53 coordination numbers. No formation energy or thermal conductivity was compared.", "properties": {"density": {"bar": "met", "least_change_taken_as_resolved": "12%"}, "Young's modulus": {"bar": "missed, with an error in a change of 21% (23% among films), against a bar of 11% and 64% for predicting no change", "least_change_taken_as_resolved": "26%"}, "refractive index": {"bar": "missed, with an error in a change of 4.1% among films, against a bar of 3.5% and 19% for predicting no change", "least_change_taken_as_resolved": "7%"}, "dielectric constant κ": {"bar": "missed, with an error in a change of 37% (45% among films), against a bar of 15% and 90% for predicting no change", "least_change_taken_as_resolved": "57%"}, "Tauc gap": {"bar": "missed, with an error in a change of 23%, against a bar of 9% and 39% for predicting no change", "least_change_taken_as_resolved": "26%"}, "mean bond length": {"bar": "missed, with an error in a change of 2.7% among films, against a bar of 2% and 22% for predicting no change", "least_change_taken_as_resolved": "4%"}, "mean coordination number": {"bar": "missed, with an error in a change of 13% (15% among films), against a bar of 10% and 69% for predicting no change", "least_change_taken_as_resolved": "17%"}}}, "atoms_in_the_cell": {"B": 4, "Ca": 9, "O": 61, "Si": 23}, "density_g_per_cm3": 2.536, "youngs_modulus_gpa": 70.611, "mean_coordination": 4.444, "mean_bond_length_angstrom": 1.886, "formation_energy_ev_per_atom": -3.039, "static_dielectric_constant": 6.144, "refractive_index": 1.559, "tauc_gap_ev": 6.787, "bulk_modulus_gpa": 51.109, "shear_modulus_gpa": 27.806, "electronic_dielectric_constant": 2.399, "hse06_gap_between_levels_at_gamma_ev": 5.716, "failures": [], "structure_from_the_learned_potential": {"cubic_cell_side_angstrom": 11.025, "positions_angstrom": {"B": [[8.166, 9.824, 8.052], [10.521, 6.031, 5.739], [0.409, 3.989, 0.912], [10.121, 10.282, 0.037]], "Ca": [[10.582, 8.803, 5.963], [7.01, 3.009, 0.838], [7.692, 7.276, 7.405], [9.387, 0.449, 2.58], [3.047, 1.776, 2.645], [8.032, 8.028, 10.769], [10.293, 1.978, 9.395], [5.112, 5.766, 9.188], [1.051, 0.82, 6.085]], "O": [[2.55, 4.734, 5.88], [10.638, 2.245, 6.935], [10.099, 6.514, 7.087], [9.553, 4.325, 8.586], [9.841, 2.587, 4.351], [4.079, 10.879, 10.121], [10.638, 9.731, 9.9], [3.644, 8.525, 0.59], [1.042, 7.913, 0.533], [0.706, 5.64, 8.978], [3.425, 4.141, 1.558], [9.969, 9.348, 1.14], [7.646, 7.022, 2.949], [3.696, 0.364, 6.491], [0.883, 8.734, 2.983], [1.035, 5.219, 0.623], [1.474, 0.497, 9.636], [7.017, 5.098, 8.158], [9.519, 6.782, 4.846], [6.477, 0.888, 10.425], [10.552, 4.644, 5.629], [4.091, 3.736, 3.997], [8.327, 3.418, 6.486], [5.864, 6.936, 11.019], [4.868, 9.282, 5.583], [3.391, 1.841, 8.576], [2.27, 2.215, 4.86], [5.819, 7.022, 4.857], [1.414, 0.288, 2.37], [0.792, 6.669, 5.371], [3.172, 2.028, 0.164], [4.349, 2.925, 6.457], [6.073, 9.425, 0.204], [8.242, 0.202, 8.378], [2.121, 9.002, 9.449], [7.509, 9.024, 8.914], [5.356, 5.598, 2.679], [3.268, 7.266, 5.722], [4.888, 0.189, 1.554], [5.398, 8.149, 2.412], [5.857, 1.21, 7.832], [2.799, 4.201, 9.905], [4.765, 0.467, 4.061], [10.971, 10.578, 4.49], [5.762, 2.311, 2.457], [0.706, 10.087, 7.483], [7.261, 0.047, 2.914], [8.87, 2.543, 1.935], [8.944, 4.823, 3.166], [9.257, 6.778, 9.495], [8.702, 9.343, 6.915], [5.35, 7.3, 7.411], [2.527, 10.153, 4.543], [5.255, 3.816, 10.628], [2.777, 5.919, 3.529], [7.774, 2.631, 9.052], [9.667, 0.47, 0.167], [0.173, 3.767, 2.28], [10.105, 6.996, 2.186], [0.15, 3.162, 10.946], [2.797, 6.604, 10.17]], "Si": [[8.059, 3.924, 8.012], [2.986, 1.029, 9.905], [9.736, 3.425, 2.924], [4.377, 1.579, 7.327], [3.999, 10.539, 5.119], [5.382, 10.874, 0.067], [6.061, 6.951, 3.266], [5.866, 0.76, 2.82], [1.708, 5.366, 10.19], [0.954, 10.039, 9.036], [0.024, 8.22, 1.726], [2.292, 6.141, 5.107], [7.064, 1.16, 8.897], [3.762, 3.576, 0.043], [3.244, 3.371, 5.339], [10.171, 5.853, 8.604], [4.807, 7.7, 5.982], [1.212, 10.255, 3.523], [2.4, 8.072, 10.721], [9.1, 6.403, 3.331], [3.912, 4.913, 2.917], [5.208, 8.146, 0.793], [9.869, 3.2, 5.903]]}}, "structure_relaxed_by_dft": {"cubic_cell_side_angstrom": 10.987, "positions_angstrom": {"B": [[8.147, 9.803, 8.018], [10.472, 6.02, 5.724], [0.419, 3.964, 0.915], [10.07, 10.244, 0.029]], "Ca": [[10.526, 8.776, 5.917], [7.015, 3.023, 0.828], [7.656, 7.273, 7.383], [9.346, 0.418, 2.581], [3.033, 1.765, 2.622], [8.017, 8.017, 10.765], [10.256, 1.959, 9.365], [5.091, 5.757, 9.163], [1.037, 0.812, 6.059]], "O": [[2.53, 4.726, 5.853], [10.608, 2.231, 6.935], [10.049, 6.517, 7.07], [9.527, 4.32, 8.557], [9.815, 2.563, 4.351], [4.068, 10.828, 10.075], [10.591, 9.687, 9.857], [3.628, 8.514, 0.597], [1.035, 7.881, 0.514], [0.718, 5.652, 8.936], [3.414, 4.139, 1.529], [9.938, 9.312, 1.143], [7.615, 7.004, 2.92], [3.676, 0.357, 6.479], [0.89, 8.679, 2.978], [1.032, 5.202, 0.62], [1.458, 0.479, 9.606], [6.993, 5.099, 8.133], [9.461, 6.758, 4.828], [6.461, 0.888, 10.397], [10.503, 4.631, 5.623], [4.064, 3.717, 3.969], [8.29, 3.389, 6.473], [5.849, 6.911, 0.022], [4.874, 9.258, 5.558], [3.364, 1.841, 8.547], [2.247, 2.2, 4.842], [5.81, 6.984, 4.864], [1.43, 0.26, 2.32], [0.776, 6.66, 5.347], [3.159, 2.013, 0.167], [4.336, 2.923, 6.43], [6.065, 9.399, 0.227], [8.231, 0.221, 8.347], [2.116, 8.955, 9.392], [7.508, 9.003, 8.899], [5.344, 5.577, 2.671], [3.254, 7.256, 5.702], [4.853, 0.202, 1.557], [5.355, 8.136, 2.438], [5.837, 1.211, 7.809], [2.791, 4.174, 9.852], [4.752, 0.493, 4.057], [10.929, 10.547, 4.448], [5.775, 2.318, 2.441], [0.69, 10.041, 7.437], [7.23, 0.011, 2.9], [8.859, 2.504, 1.927], [8.907, 4.789, 3.142], [9.233, 6.758, 9.505], [8.652, 9.323, 6.863], [5.325, 7.295, 7.413], [2.521, 10.119, 4.526], [5.251, 3.789, 10.566], [2.761, 5.909, 3.503], [7.746, 2.639, 9.041], [9.588, 0.461, 0.152], [0.195, 3.742, 2.289], [10.069, 6.952, 2.169], [0.164, 3.135, 10.909], [2.814, 6.572, 10.142]], "Si": [[8.031, 3.92, 7.993], [2.971, 1.014, 9.872], [9.714, 3.392, 2.921], [4.357, 1.578, 7.304], [3.993, 10.508, 5.101], [5.362, 10.841, 0.075], [6.035, 6.929, 3.269], [5.855, 0.767, 2.814], [1.711, 5.344, 10.148], [0.943, 9.99, 8.991], [0.029, 8.176, 1.717], [2.278, 6.135, 5.08], [7.045, 1.165, 8.874], [3.758, 3.555, 0.028], [3.222, 3.36, 5.315], [10.138, 5.851, 8.585], [4.792, 7.683, 5.974], [1.219, 10.209, 3.494], [2.401, 8.041, 10.677], [9.059, 6.369, 3.311], [3.896, 4.898, 2.894], [5.189, 8.127, 0.815], [9.835, 3.181, 5.898]]}}, "run_times": ["melt and quench on the learned potential PET-MAD-S 1.6 (with VASP's single points, to correct its pressure), 6 runs (97 to 102 atoms): 5,453 to 6,010 s each on 4 vCPUs (AMD EPYC).", "r²SCAN+rVV10 relaxation in VASP, 6 runs (97 to 102 atoms): 386 to 995 s each on 16 vCPUs (AMD EPYC, Intel Xeon).", "r²SCAN response to a field in VASP, 4 runs (97 to 102 atoms): 1,409 to 2,123 s each on 16 vCPUs (AMD EPYC).", "r²SCAN+rVV10 force constants in VASP, 4 runs (97 to 102 atoms): 502 to 795 s each on 16 vCPUs (AMD EPYC).", "r²SCAN+rVV10 elastic constants in VASP, 6 runs (97 to 102 atoms): 858 to 1,395 s each on 16 vCPUs (AMD EPYC).", "HSE06 levels in VASP, 4 runs (97 to 102 atoms): 148 to 246 s each on 16 vCPUs (AMD EPYC, Intel Xeon).", "r²SCAN optical spectrum in VASP, 4 runs (97 to 102 atoms): 512 to 1,182 s each on 16 vCPUs (AMD EPYC, Intel Xeon).", "r²SCAN response to a field in VASP (again, by damped steps, as the Born charges had missed their sum rule) (100 atoms): 2,422 s on 16 vCPUs (AMD EPYC)."]}